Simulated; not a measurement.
{"what": "The least recoil energy that knocks O off a surface, as in sputtering and in the ion step of plasma atomic layer etching", "surface": "bare Al(110), then modified (added O: 12 in the cell, or 13.3 per nm²)", "kick": "It's given to the O atom, along the outward normal.", "series": "Other records change the material, its ending, the modifier, its coverage, the kicked atoms or the angle.", "method": "Born–Oppenheimer molecular dynamics in plane-wave PAW DFT, with r²SCAN in VASP, a cutoff of 400 eV and no dipole correction. It has a shifted 2×2 mesh, Gaussian smearing of 0.2 eV, whose free energy it follows, and the PAW files Al and O.", "search": "The kicked atoms are given one common velocity, and the rest start still, at 0 K. Velocity Verlet moves them on VASP's forces, with no thermostat and a time step that keeps each move under about 0.1 Å. As bonds stretch, the electrons are solved again from spin-polarised starts, and a lower state is taken. A trial near the threshold then goes back to about where that state became the lower. The energy that it still gains is added to the outward motion of the kicked atoms and their ligands. A trial ends once the leading atom has turned back, or has come clear, with whatever it carries, by 2.5 Å more than the covalent radii's sum and at least 4 Å, or by 0.8 Å less once it's over the whole slab and pulled by under 0.2 eV/Å. One that does neither in 1.6 ps or 700 steps, or that nears the slab's next image, counts as not leaving. One that is clear counts as leaving if it has energy to spare. That is its kinetic energy along the normal, less the binding that remains and the numerical drift of the total energy, of which a hot molecule, or one with atoms that weren't kicked, is charged only its rise's share. The binding comes from the slab and the fragment calculated apart, each neutral and as it stands. Kicks are tried until one that takes it off and one that doesn't lie within 6%. That assumes that a stronger kick never does less, which can fail where the atom runs into others or can take them with it. Where that seemed likely, a weaker kick was tried too.", "limits": "This is one site and one direction, and counts only the first flight. What leaves is taken to be neutral, and the electrons stay in their lowest state that was found. Their total spin is free to change, which a real flight may be too quick for, and would then cost more. There are no vibrations, which would spread the threshold, and no spin–orbit coupling, which would lower it for a heavy open-shell atom. It isn't the ion energy at which sputtering begins, since an ion passes on only part of its energy, and that has to be turned outwards.", "check_against_measurements": "Three thresholds in r²SCAN were checked against electron-beam damage. A threshold's largest part is the energy to free an atom, which was checked by 24 elements' cohesive energies, without zero-point or spin–orbit terms. In r²SCAN those are a mean of 0.36 eV (6%) off, and the differences between elements 0.51 eV (25%), of which 94% have the right sign. The three thresholds meet the marks that were set beforehand, but those differences miss theirs, of 20%, so a comparison between elemental solids is rough. Its bonds to other elements weren't checked.", "slab": "Al₆₄O₁₂, over 90 Å². The slab was cut from the bulk crystal, with 8 atomic layers. The lowest 3 are held at the bulk's places. The modified layer is the lowest, in r²SCAN+rVV10 in our DFT code, of those that learned potentials proposed after 15,812 trial structures. A plasma leaves a layer that is less ordered, and often thicker. Its lattice is r²SCAN+rVV10's, from our DFT code. Its free atoms were relaxed in r²SCAN in VASP, to a largest force of 0.04 eV/Å.", "threshold_in_r²SCAN": {"eV": 10.4, "between_eV": [10.16, 10.72], "found": "as the middle of those two kicks, to within 2.7%", "the_O_leaves_just_above_it_as": "O", "ratio_to_the_frozen_removal_energy": 1.16}, "the_kicked_atoms": {"about": "In r²SCAN, before the kick. Bonds are judged by distance, up to 1.25 times the covalent radii's sum, but none is counted between a compound's cations, and only one for an H on a non-metal. Bader's charges scatter by about 0.1 e between like atoms.", "kicked_mass_Da": 16.0, "depth_of_the_O_under_the_highest_atom_Å": 0.0, "bonds_to_the_rest_Å": {"O–Al": [1.7, 1.7]}, "Bader_charges_e": {"the_kicked_O": -1.62, "mean_of_the_atoms_that_hold_it": {"Al": 2.47}}}, "frozen_removal_energy": {"about": "The energy to take the kicked atoms far away with every atom frozen, theirs and the slab's, as single points on the r²SCAN structure. The slab and the free atoms are each neutral, and each the lowest that a few starting spins led to. The other methods start from r²SCAN's electronic states, and only rVV10 has long-range dispersion. Nothing relaxes, so it's more than a desorption energy.", "eV": {"r²SCAN": 9.0, "r²SCAN+rVV10": 9.03, "PBEsol": 9.17, "RPBE": 8.41}, "the_methods": "agree that it costs energy", "spread_eV": 0.76, "spread_%_of_r²SCAN's": 8.4, "moments_in_r²SCAN_μB": {"free O": 2, "the slab that is left": 0.0}}, "trials_in_r²SCAN": [{"kick_eV": 10.16, "outcome": "the O turned back", "after_fs": 130, "steps_calculated": 58, "highest_rise_Å": 2.95, "gained_by_changes_of_spin_state_eV": 0.03, "drift_of_the_total_energy_%_of_the_kick": 0.7}, {"kick_eV": 10.72, "outcome": "O leaves", "after_fs": 64, "steps_calculated": 39, "highest_rise_Å": 3.31, "kinetic_energy_along_the_normal_eV": 0.71, "binding_that_remains_eV": 0.33, "spare_eV": 0.28, "gained_by_changes_of_spin_state_eV": 0.06, "drift_of_the_total_energy_%_of_the_kick": 0.9}, {"kick_eV": 12.9, "outcome": "O leaves", "after_fs": 47, "steps_calculated": 41, "highest_rise_Å": 3.64, "kinetic_energy_along_the_normal_eV": 3.09, "binding_that_remains_eV": 0.34, "spare_eV": 2.89, "gained_by_changes_of_spin_state_eV": 0.17, "drift_of_the_total_energy_%_of_the_kick": -1.1}], "the_slowest_flight_that_left": {"about": "In r²SCAN, after the kick of 10.72 eV. The rise, the kinetic energy and the pull are along the normal, for the centre of mass of the kicked atoms with any ligands that hung on them, less any that have broken away. Their moment is that within the PAW spheres, which hold only part of it.", "columns": ["fs", "rise_Å", "kinetic_energy_eV", "the_cell's_potential_energy_eV", "pull_back_eV_per_Å", "moment_μB"], "rows": [[4.86, 0.54, 9.05, 1.64, 5.55, 0.0], [10.49, 1.07, 5.68, 4.78, 6.58, 0.0], [16.59, 1.5, 3.04, 7.05, 5.42, 0.0], [26.66, 2.02, 1.75, 8.28, 1.29, 1.16], [39.33, 2.54, 1.11, 9.04, 1.0, 1.19], [54.89, 3.06, 0.78, 9.23, 0.41, 1.29]], "hardest_pull_eV_per_Å": 6.63, "at_a_rise_of_Å": 0.89, "as_O_comes_clear": {"angle_from_the_normal_deg": 17, "kinetic_energy_of_its_sideways_motion_eV": 0.06, "kinetic_energy_of_the_slab_eV": 0.75, "largest_move_of_an_atom_of_the_slab_Å": 0.42}}, "least_energy_of_a_particle_that_could_give_the_kick": {"about": "By the kinematics of one elastic head-on collision, from the r²SCAN threshold. They hold only for one direct hit from behind the atom, as by an electron that has crossed a thin foil, and aren't thresholds for a plasma's ions.", "an_ion_eV": {"He": 16.3, "Ne": 10.6, "Ar": 12.8, "Kr": 19.4, "Xe": 27.0}, "an_electron_keV": 71.2}, "tests_of_the_method": {"The frozen removal energy in r²SCAN on a shifted 3×4 mesh": {"eV": 9.02, "difference_eV": 0.02, "difference_%": 0.3}}, "structure": {"about": "In Å, with atoms counted from 0.", "cell": [[11.281, 0.0, 0.0], [0.0, 7.977, 0.0], [0.0, 0.0, 26.7]], "symbols": ["Al", "Al", "Al", "Al", "Al", "Al", "Al", "Al", "Al", "Al", "Al", "Al", "Al", "Al", "Al", "Al", "Al", "Al", "Al", "Al", "Al", "Al", "Al", "Al", "Al", "Al", "Al", "Al", "Al", "Al", "Al", "Al", "Al", "Al", "Al", "Al", "Al", "Al", "Al", "Al", "Al", "Al", "Al", "Al", "O", "Al", "Al", "Al", "Al", "Al", "Al", "Al", "Al", "Al", "Al", "Al", "Al", "Al", "Al", "Al", "Al", "Al", "Al", "Al", "Al", "O", "O", "O", "O", "O", "O", "O", "O", "O", "O", "O"], "positions": [[1.41, 1.994, 2.0], [1.41, 5.983, 2.0], [4.23, 1.994, 2.0], [4.23, 5.983, 2.0], [7.051, 1.994, 2.0], [7.051, 5.983, 2.0], [9.871, 1.994, 2.0], [9.871, 5.983, 2.0], [2.82, 3.988, 3.41], [2.82, 0.0, 3.41], [5.64, 3.988, 3.41], [5.64, 0.0, 3.41], [8.461, 3.988, 3.41], [8.461, 0.0, 3.41], [0.0, 3.988, 3.41], [0.0, 0.0, 3.41], [4.23, 5.983, 4.82], [4.23, 1.994, 4.82], [7.051, 5.983, 4.82], [7.051, 1.994, 4.82], [9.871, 5.983, 4.82], [9.871, 1.994, 4.82], [1.41, 5.983, 4.82], [1.41, 1.994, 4.82], [5.634, -0.045, 6.286], [5.641, 4.024, 6.272], [8.451, -0.022, 6.261], [8.445, 3.999, 6.265], [7.06, 1.959, 7.676], [7.025, 6.004, 7.803], [9.868, 1.988, 7.686], [9.89, 6.006, 7.766], [8.51, 3.974, 9.2], [8.47, 0.036, 9.267], [1.772, 5.998, 10.405], [-1.347, 2.036, 10.607], [11.472, 6.149, 12.558], [11.332, 3.979, 9.162], [4.353, 5.0, 11.091], [3.07, 2.428, 11.657], [0.324, 1.317, 13.249], [1.403, 3.534, 14.155], [3.949, -0.453, 11.369], [4.38, 3.863, 14.111], [4.016, 3.784, 12.363], [11.291, -0.019, 6.282], [11.287, 4.016, 6.274], [14.123, -0.023, 6.245], [14.124, 4.016, 6.274], [12.667, 2.0, 7.661], [12.722, 5.992, 7.743], [15.553, 1.986, 7.638], [15.443, 5.96, 7.974], [14.101, 3.669, 9.239], [14.06, 0.222, 9.131], [5.659, 8.024, 9.237], [5.712, 3.898, 9.102], [17.319, 6.434, 12.928], [18.356, 5.92, 10.587], [11.293, 8.03, 9.206], [7.159, 2.045, 10.597], [5.609, 1.102, 13.223], [6.909, 3.435, 13.69], [9.849, -1.994, 10.531], [10.102, 3.396, 13.705], [15.35, 9.046, 12.304], [8.509, 3.738, 14.127], [1.721, 2.348, 12.796], [6.799, 2.2, 12.343], [11.682, 7.624, 13.376], [5.855, 4.92, 13.916], [11.324, 2.437, 14.65], [2.866, 4.02, 14.872], [10.262, 2.16, 12.364], [0.12, 4.68, 13.561], [5.499, 2.472, 14.412]], "held_atoms": [0, 1, 2, 3, 4, 5, 6, 7, 8, 9, 10, 11, 12, 13, 14, 15, 16, 17, 18, 19, 20, 21, 22, 23], "kicked_atoms": [72], "direction_of_the_kick": [0, 0, 1], "moves_of_over_0.2_Å_by_the_end_of_the_trial_at_10.72_eV": {"Al 38": [-0.05, -0.08, 0.2], "Al 39": [0.0, 0.13, 0.26], "Al 41": [0.08, -0.05, 0.41], "Al 43": [-0.14, -0.02, 0.32], "O 44": [-0.12, 0.1, 0.35], "O 67": [0.1, 0.02, 0.3], "O 70": [-0.12, 0.01, 0.18], "O 72": [-0.01, -0.46, 3.31], "O 74": [0.17, 0.01, 0.21]}}, "run_times": ["r²SCAN relaxation in VASP (76 atoms): 978 s on 32 vCPUs (AMD EPYC).", "single point in VASP (r²SCAN), 6 runs (75 to 76 atoms): 231 to 437 s each on 32 vCPUs (AMD EPYC, Intel Xeon).", "single points of a free atom or molecule in VASP, in several spin states (r²SCAN) (1 atoms): 37 s on 16 vCPUs (AMD EPYC).", "a leg of a r²SCAN trajectory in VASP, 6 runs (76 atoms): 2,066 to 5,464 s each on 32 vCPUs (AMD EPYC, Intel Xeon).", "single points in VASP (r²SCAN, r²SCAN+rVV10, PBEsol, RPBE), 2 runs (75 to 76 atoms): 199 to 409 s each on 32 vCPUs (AMD EPYC, Intel Xeon).", "single points of a free atom or molecule in VASP, in several spin states (r²SCAN, r²SCAN+rVV10, PBEsol, RPBE) (1 atoms): 45 s on 16 vCPUs (AMD EPYC).", "r²SCAN single point in VASP, with Bader's charges by critic2 (76 atoms): 204 s on 32 vCPUs (AMD EPYC)."]}